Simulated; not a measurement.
{"formula": "LaO2", "space_group": "P-1", "property": "lattice thermal conductivity", "of": {"temperature_K": 600}, "method": {"name": "the phonons' Boltzmann equation with three-phonon, four-phonon and isotope scattering but none by spins, and wave-like tunnelling between branches, on forces from r²SCAN", "program": "The DFT code, phono3py 4.13 and FourPhonon 1.3, with our own scripts for the force constants", "known_error": "In our tests near 300 K, some in PBEsol, crystals that were too anharmonic for this method or had imaginary modes came out at 0.3 to 4 times the measured value."}, "notes": ["The forces are those of the ferromagnetic state that was calculated, at 0 K. Heat that the spins carry is left out, and so is their scattering of phonons. That scattering would lower the lattice's part, above all where the spins are disordered. In our test at 300 K, MnF₂, MnO and MnTe, and NiO and Fe₂O₃ with a U, came out at 0.7 to 1.4 times their measured conductivities, but Cr₂O₃ at 3.4 times.", "An element's sites are numbered in the order in which the structure lists them.", "Wavevectors q are in the reciprocal axes of the conventional cell.", "The remaining notes are on the crystal's structure and ground state.", "Where the moments lie on non-metals, the gap in r²SCAN can be far narrower than a hybrid functional's.", "r²SCAN can choose the wrong magnetic order, or give one to a crystal that really has none."], "caution": "Some of these results are doubtful; see the notes after them.", "structure": {"cell": {"a": 3.952, "b": 6.009, "c": 7.028, "alpha": 67.08, "beta": 74.56, "gamma": 88.49}, "sites": [["La", "1a", 0, 0, 0], ["La", "2i", 0.3592, 0.4173, 0.2987], ["O", "2i", 0.1306, 0.96, 0.5447], ["O", "2i", 0.159, 0.3787, 0.6793], ["O", "2i", 0.4868, 0.2302, 0.0439]], "relaxed_in": "r²SCAN", "starting_structure": "a calculated one from the Alexandria database"}, "values": {"conductivity_W_per_m_K": null}, "ground_state": {"method": "r²SCAN", "program": "dft", "energy_above_hull_meV_per_atom": 70, "magnetic_order": "ferromagnetic", "kind_of_order_is_decided_in_this_method": false}, "notes_on_the_results": {"notes": ["The conductivity isn't settled, since the calculation gives its phonons a mean width of 16.7% of their frequencies, counting none as over 100%, which is too wide for the method, whose limit is 8%. That width may be the method's error, since the crystal has stiff bonds, with phonons up to 1158 cm⁻¹, and where such bonds swing, as in a molecular ion, this method can overstate four-phonon scattering. Without four-phonon scattering, whose calculated rates are unsure once they are so high, the mean width would be 5.7%. The fitted force constants give no imaginary phonon.", "The solution itself came to 1.81 W/(m K), as a mean over directions. That and the figures below may be far off, and count as no values. In our tests, crystals that were too anharmonic mostly came out at 0.4 to 0.9 times their measured conductivities, but CuI at 4 times. The force constants were fitted to the forces in 158 randomly displaced supercells, with Born charges found by perturbation theory with PBEsol, on the crystal as relaxed in that.", "By direction, the solution came to 2.18 W/(m K) along a, 1.54 along b and 1.71 along c, and its principal values are 1.48, 1.67 and 2.26. The lowest lies 30° from b.", "The heat capacity is 2.40 MJ/(m³ K). In displacements as large as classical thermal motion's, the cubic forces are 25% of the harmonic ones. The strongest bonds set that figure, which says little of a loosely held atom. Over all the modes, most of which carry little heat, the phonons' widths are on average 16.7% of their frequencies, and would be 5.7% without four-phonon scattering. Four-phonon collisions make 28% of the scattering of those that carry the heat.", "Half of the heat is carried by phonons below 51 cm⁻¹, and nine tenths below 163, in a spectrum that reaches 1158 and whose widest gap runs from 519 to 1144. Half is carried by free paths of over 8.5 nm, in modes that hold 0.83% of the heat capacity. Half is carried by phonons that are faster than 2.6 km/s, and half by those that live longer than 3.0 ps. These medians follow whichever modes still carry the heat, so more scattering can raise them.", "By frequency, in steps of 50 cm⁻¹ from zero, the shares of the heat are 49, 27, 14, 1, 1, 3 and 3%, with 3% above 350. By branch, counted from the lowest at each wavevector, the first 6 carry 22, 29, 19, 6, 3 and 4%, and the other 21 together 17%.", "These are the 8 modes with the largest shares of the heat on this mesh of 1,215 wavevectors, each with its number of equivalent wavevectors, its frequency, speed and lifetime, and their joint share: branch 3 at q = (0, 0, 1/9), ×2, 32 cm⁻¹, 5.3 km/s, 13 ps, 2.3%; branch 3 at q = (0, 1/9, 1/9), ×2, 40 cm⁻¹, 5.5 km/s, 8.5 ps, 1.9%; branch 2 at q = (0, 1/9, 1/9), ×2, 24 cm⁻¹, 3.4 km/s, 22 ps, 1.8%; branch 3 at q = (0, 1/9, 0), ×2, 40 cm⁻¹, 5.9 km/s, 6.8 ps, 1.8%; branch 1 at q = (1/15, 0, 0), ×2, 14 cm⁻¹, 3.0 km/s, 28 ps, 1.6%; branch 3 at q = (1/15, 0, 1/9), ×2, 37 cm⁻¹, 5.0 km/s, 8.9 ps, 1.5%; branch 3 at q = (1/15, 0, 0), ×2, 30 cm⁻¹, 5.3 km/s, 8.1 ps, 1.5%; branch 2 at q = (0, 1/9, 0), ×2, 18 cm⁻¹, 2.9 km/s, 23 ps, 1.4%. The modes nearest Γ also stand for the longer waves that the mesh misses, so their shares, and those of the lowest frequencies, depend on the mesh. The four-phonon rates are sampled at random, so the lifetime and share of a mode that is scattered mostly that way can be far off.", "It would be the same with one isotope of each element, and the same by relaxation times, which treat every collision as resisting the flow. Tunnelling between modes gives 33% of it, or 0.60 W/(m K), which is left out of the shares of the heat above. Our own correction for the longest sound waves, which phono3py's mesh samples poorly, gives 8% of the conductivity. In grains of 100 nm, whose walls scatter every phonon, it is 1.61 W/(m K), or 89% as much. That includes 0.60 W/(m K) of tunnelling, which was calculated again with the walls' scattering added to the modes' widths. Of the heat in those grains, tunnelling aside, half is carried below 60 cm⁻¹ and nine tenths below 245, and the lowest three branches carry 64%. With tunnelling, the conductivity within such a grain is 2.02 W/(m K) along a, 1.33 along b and 1.48 along c. Tunnelling isn't calculated again for the mean value with one isotope of each element, but is held at 0.60 W/(m K). No value is given without four-phonon scattering, since it came out over three times as high or unphysical, as can happen where a mode has almost no three-phonon decay on the mesh.", "By the fitted force constants, the lowest optical mode at Γ is 70 cm⁻¹, moving the atoms mostly along c, with 60% of its kinetic energy on O (59% on O1) and 40% on La (36% on La1); and the lowest mode of the waves that double the cell, at q = (0, 1/2, 1/2), is 40 cm⁻¹, with 88% of its kinetic energy on La (45% on La2 and 43% on La1) and 12% on O. Under 40 cm⁻¹ the fit can be off by tens of cm⁻¹, and can hide a weak instability. A mode can be low because its atoms are heavy, so these shares needn't show which atom is held most loosely.", "At 600 K its phonons are strongly damped. Heat then also shifts their frequencies, which is left out, and can change the value by a third or more. The widths and the four-phonon share may be too high, and the conductivity too low, since the crystal has stiff bonds, with phonons up to 1158 cm⁻¹, and where such bonds swing, as in a molecular ion, this method can overstate four-phonon scattering.", "A separate calculation of its harmonic spectrum, by frozen waves, found no imaginary mode at its own wavevectors.", "The remaining notes are on the crystal's structure and ground state.", "The crystal lies 70 meV per atom above another structure of this formula, one built by analogy with a form of NdO₂, in space group C2/m.", "The magnetic order is undecided, since the lowest states are too close to rank with confidence.", "The gap depends on the order: in r²SCAN and on the same k-points, another state, with opposed spins and no net moment, has a gap that is 0.08 eV wider."]}, "run_times": {"this_property": ["Drawing of randomly displaced supercells: 1 s on 4 vCPUs (AMD EPYC).", "r²SCAN single point, 162 runs (spin-polarised): from 10 s (27 atoms, 18 k-points) to 45 s (45 atoms, 32 k-points) on 16 vCPUs, summing to 48 min.", "PBEsol single point (9 atoms, 60 k-points, spin-polarised): 11 s on 4 vCPUs (AMD EPYC).", "PBEsol single point, 2 runs (9 atoms, spin-polarised): 13 s (360 k-points) and 24 s (300 k-points) on 16 vCPUs (AMD EPYC).", "PBEsol relaxation (9 atoms, 128 k-points, spin-polarised, 7 steps): 11 s on 16 vCPUs (AMD EPYC).", "PBEsol single point with band energies, 3 runs (9 atoms, 300 k-points, spin-polarised): from 12 s (bands at 37 k-points) to 19 s (bands at 454 k-points) on 16 vCPUs (AMD EPYC), summing to 44 s.", "PBEsol DFPT permittivity and Born charges with their ground state (9 atoms, 300 k-points, further k-points of its own for the field's response, spin-polarised): 70 s on 16 vCPUs (AMD EPYC).", "phono3py and FourPhonon, phonon Boltzmann transport with three-phonon scattering and randomly sampled four-phonon processes, after a fit of force constants to given forces (9 atoms, 1,215 three-phonon q-points): 8.2 min on 16 vCPUs (AMD EPYC).", "Together these used 16 vCPU-hours."]}}